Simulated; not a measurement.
{"formula": "Rb3AuH6", "space_group": "I4/mmm", "property": "band gap", "method": {"name": "HSE06, without phonons or spin–orbit coupling, but for the values that name the coupling", "program": "dft", "known_error": "In our tests on 150 semiconductors to which it gave 1 to 4 eV, HSE06 missed the measured gap by 0.3 eV on average, and was up to about 1 eV too narrow in ionic ones."}, "notes": ["HSE06's band edges were sought on its k-mesh, at points where the ground state's bands lie at or near their edges, and where its own levels pointed to a narrower gap. So a place that symmetry doesn't fix is usually taken from those bands, and is only rough.", "The change that spin–orbit coupling makes to the gap is from HSE06 made self-consistent with it.", "Coordinates of k are in the reciprocal axes of the conventional cell."], "values": {"band_gap_eV": 2.3, "gap_type": "indirect", "valence_top_at": "zone-boundary point k = (0.5, 0.5, 0.5)", "conduction_bottom_at": "zone-boundary point k = (0, 0, 1)", "least_direct_gap_eV": 3.21, "least_direct_gap_at": "near k = (0, 0, 0.6)", "band_gap_with_spin_orbit_eV": 2.33, "least_direct_gap_with_spin_orbit_eV": 3.24}, "structure": {"cell": {"a": 5.72, "c": 12.406}, "sites": [["Rb", "2a", 0, 0, 0], ["Rb", "4d", 0, 0.5, 0.25], ["Au", "2b", 0, 0, 0.5], ["H", "4e", 0, 0, 0.2227], ["H", "8j", 0.2148, 0.5, 0]], "relaxed_in": "r²SCAN", "starting_structure": "a calculated one, made by putting other elements into a structure from the Materials Project or the Crystallography Open Database and relaxing it with the learned potential PET-OMat"}, "ground_state": {"method": "r²SCAN", "program": "dft", "energy_above_hull_meV_per_atom": 32, "band_gap_eV": 1.62, "band_gap_with_spin_orbit_eV": 1.65, "magnetic_order": "none"}, "run_times": {"this_property": ["HSE06 single point with band energies, 2 runs (10 atoms): 8 s (16 k-points, bands at 2 k-points) and 13 s (75 k-points, bands at 5 k-points) on 16 vCPUs (AMD EPYC).", "HSE06+SOC single point with band energies (10 atoms, 16 k-points, bands at 2 k-points): 22 s on 16 vCPUs (AMD EPYC).", "Together these used 11 vCPU-minutes."]}}